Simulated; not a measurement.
{"formula": "LiAgSnBr4", "space_group": "Imma", "property": "band gap", "method": {"name": "HSE06, without phonons or spin–orbit coupling, but for the values that name the coupling", "program": "dft", "known_error": "In our tests on 80 compounds of Cu or Ag, HSE06 missed the measured gap by 0.35 eV on average, and was usually too narrow."}, "notes": ["The change that spin–orbit coupling makes to the gap is from HSE06 made self-consistent with it.", "Coordinates of k are in the reciprocal axes of the conventional cell."], "values": {"band_gap_eV": 3.38, "gap_type": "indirect", "valence_top_at": "zone-boundary point k = (0, 0, 1)", "conduction_bottom_at": "zone-boundary point k = (0.5, 0, 0.5)", "least_direct_gap_eV": 3.53, "least_direct_gap_at": "zone-boundary point k = (0.5, 0, 0.5)", "band_gap_with_spin_orbit_eV": 3.32, "least_direct_gap_with_spin_orbit_eV": 3.45}, "structure": {"cell": {"a": 8.159, "b": 8.388, "c": 11.728}, "sites": [["Li", "4e", 0, 0.25, 0.6421], ["Ag", "4c", 0.25, 0.25, 0.25], ["Sn", "4a", 0, 0, 0], ["Br", "8h", 0, 0.0121, 0.2521], ["Br", "8i", 0.2405, 0.25, 0.501]], "relaxed_in": "r²SCAN+rVV10", "starting_structure": "a calculated one from the Alexandria database"}, "ground_state": {"method": "r²SCAN+rVV10", "program": "dft", "energy_above_hull_meV_per_atom": 45, "band_gap_eV": 2.89, "band_gap_with_spin_orbit_eV": 2.83, "magnetic_order": "none"}, "run_times": {"this_property": ["HSE06 single point with band energies, 2 runs (14 atoms): 12 s (2×2×2 k-mesh, bands at 1 k-point) and 29 s (3×3×3 k-mesh, bands at 7 k-points) on 16 vCPUs (Intel Xeon).", "HSE06+SOC single point with band energies (14 atoms, 2×2×2 k-mesh, bands at 1 k-point): 20 s on 16 vCPUs (AMD EPYC).", "Together these used 16 vCPU-minutes."]}}